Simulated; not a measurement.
{"formula": "C12H12BF2N3O", "space_group": "P-1", "property": "spin–orbit splittings at the band edges", "method": {"name": "r²SCAN with spin–orbit coupling", "program": "dft", "known_error": "In our tests on 11 semiconductors with no atom heavier than tellurium, r²SCAN's split-off energies were typically 5% under the measured ones (in Carrier and Wei, arXiv:cond-mat/0403409), while its gaps are usually too narrow, and its spin splittings have had only one test against measurement (Sakano et al., arXiv:1205.3005)."}, "notes": ["The bands, and so the gap, were made self-consistent with spin–orbit coupling, with no atom moved.", "The crystal has an inversion, which with time reversal keeps every level twofold, so no band's spins are split.", "Coordinates of k are in the reciprocal axes of the conventional cell.", "The remaining notes are on the crystal's structure and ground state.", "In a crystal of molecules, the gap in r²SCAN+rVV10 was typically 35 to 45% narrower than by G₀W₀ in our tests."], "structure": {"cell": {"a": 7.268, "b": 8.013, "c": 10.159, "alpha": 94.01, "beta": 107.85, "gamma": 94.56}, "sites": [["C", "2i", 0.0002, 0.3418, 0.17], ["C", "2i", 0.0143, 0.4843, 0.8411], ["C", "2i", 0.1761, 0.2854, 0.2292], ["C", "2i", 0.1842, 0.2152, 0.5754], ["C", "2i", 0.2158, 0.2784, 0.9139], ["C", "2i", 0.3154, 0.5214, 0.6093], ["C", "2i", 0.3273, 0.5738, 0.2693], ["C", "2i", 0.3454, 0.4003, 0.2812], ["C", "2i", 0.3481, 0.3524, 0.6259], ["C", "2i", 0.4118, 0.2255, 0.9762], ["C", "2i", 0.4329, 0.8274, 0.6366], ["C", "2i", 0.4665, 0.6481, 0.6551], ["H", "2i", 0.0434, 0.2634, 0.5569], ["H", "2i", 0.1317, 0.7429, 0.8731], ["H", "2i", 0.1978, 0.1224, 0.6504], ["H", "2i", 0.1868, 0.1522, 0.2362], ["H", "2i", 0.1686, 0.552, 0.5612], ["H", "2i", 0.187, 0.1481, 0.4785], ["H", "2i", 0.2778, 0.8407, 0.6049], ["H", "2i", 0.4035, 0.1243, 0.0412], ["H", "2i", 0.4631, 0.1751, 0.8923], ["H", "2i", 0.5066, 0.912, 0.7301], ["H", "2i", 0.4875, 0.8713, 0.5546], ["H", "2i", 0.5147, 0.332, 0.0329], ["B", "2i", 0.1297, 0.8213, 0.1988], ["O", "2i", 0.0763, 0.1558, 0.8697], ["N", "2i", 0.1471, 0.6274, 0.2084], ["N", "2i", 0.1938, 0.4378, 0.9031], ["N", "2i", 0.4766, 0.694, 0.3146], ["F", "2i", 0.1846, 0.9058, 0.3308], ["F", "2i", 0.2357, 0.8873, 0.1188]], "relaxed_in": "r²SCAN+rVV10", "starting_structure": "a measured one from the Crystallography Open Database"}, "values": {"r²SCAN_gap_without_the_coupling_eV": 2.73, "r²SCAN_gap_with_the_coupling_eV": 2.73, "valence_top_at": "zone-boundary point k = (0.5, 0, 0)", "conduction_bottom_at": "zone-boundary point k = (0.5, −0.5, 0)", "valence_spin_splitting_meV": 0, "valence_spin_splitting_coefficient_α_eV_Å": 0, "conduction_spin_splitting_meV": 0, "conduction_spin_splitting_coefficient_α_eV_Å": 0}, "ground_state": {"method": "r²SCAN+rVV10", "program": "dft", "energy_above_hull_meV_per_atom": 168, "magnetic_order": "none"}, "notes_on_the_results": {"notes": ["Without the coupling, neither edge is a threefold level that lies clear of the other bands, so no split-off energy is given.", "The remaining notes are on the crystal's structure and ground state.", "Its volume ends 5% smaller than in the measured structure from which it began. The calculation leaves out thermal and zero-point expansion."]}, "run_times": {"this_property": ["r²SCAN single point, 2 runs (62 atoms): 5 s (24 k-points) and 24 s (75 k-points) on 16 vCPUs.", "r²SCAN single point with band energies, 2 runs (62 atoms, 24 k-points): 12 s (bands at 46 k-points) and 20 s (bands at 89 k-points) on 16 vCPUs (AMD EPYC).", "r²SCAN+SOC single point with band energies (62 atoms, 24 k-points, with a search for the band edges over many further k-points): 31 s on 16 vCPUs (AMD EPYC).", "Together these used 25 vCPU-minutes."]}}